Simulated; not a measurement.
{"series": "Ions by the loss of X from Sb(NHtBu)X2, in the gas", "what_changes": "the ligand X", "about": "These values are gathered from the members' own records, and the series may have further members that aren't given here. A pair of members is compared in the methods that have both. The methods disagree on it if two put it in opposite orders, each by more than any stated margin, and it's otherwise too close to tell if one is within that margin. Signs are counted likewise. A percentage is null where the mean size is within the margin. Agreement between methods doesn't show that they're right.", "quantities": [{"quantity": "the threshold at 0 K of dissociative attachment, with the electron on what is lost, in eV", "methods_and_checks": ["A threshold is the least energy that an electron has to bring for the parts at rest, with no barrier or resonance calculated, and a negative one means that the step gives out energy. Single points in PySCF, in a triple-zeta basis with diffuse functions (quadruple zeta for CCSD(T)), on ωB97X-D3(BJ) structures, with a shared spin–orbit shift and, unless the value is vertical, zero-point energy. A member may never have been made. Each ion has the lowest form that any start reached. Other isomers weren't searched for, and may lie lower. Thresholds of attachment aren't checked against measurements."], "members": [{"member": "e⁻ + SbH2(NHtBu) → SbH(NHtBu) + H⁻ (X = H)", "ωB97M-V": 1.88, "PBE0-D3(BJ)": 1.97, "r²SCAN-D4": 1.87, "B2GP-PLYP-D3(BJ)": 2.05, "CCSD(T)": 1.95}, {"member": "e⁻ + SbMe2(NHtBu) → SbMe(NHtBu) + CH3⁻ (X = Me)", "ωB97M-V": 2.39, "PBE0-D3(BJ)": 2.45, "r²SCAN-D4": 2.33, "B2GP-PLYP-D3(BJ)": 2.42, "CCSD(T)": 2.39}, {"member": "e⁻ + SbCl2(NHtBu) → SbCl(NHtBu) + Cl⁻ (X = Cl)", "ωB97M-V": -0.09, "PBE0-D3(BJ)": -0.03, "r²SCAN-D4": -0.05, "B2GP-PLYP-D3(BJ)": -0.04, "CCSD(T)": -0.03}], "agreement": {"margin": 0.05, "all methods": {"on_each_member's_sign": {"agree": 2, "disagree": 0, "too_close_to_tell": 1}, "on_each_pair's_order": {"agree": 3, "disagree": 0}}, "PBE0-D3(BJ) against ωB97M-V": {"on_each_member's_sign": {"agree": 2, "disagree": 0, "too_close_to_tell": 1}, "on_each_pair's_order": {"agree": 3, "disagree": 0}, "mean_difference": 0.07, "mean_absolute_difference_as_percent_of_the_mean_size": 4.8, "mean_absolute_difference_in_changes_between_members_as_percent_of_their_mean_size": 1.2}, "r²SCAN-D4 against ωB97M-V": {"on_each_member's_sign": {"agree": 2, "disagree": 0, "too_close_to_tell": 1}, "on_each_pair's_order": {"agree": 3, "disagree": 0}, "mean_difference": -0.01, "mean_absolute_difference_as_percent_of_the_mean_size": 2.5, "mean_absolute_difference_in_changes_between_members_as_percent_of_their_mean_size": 4.0}, "B2GP-PLYP-D3(BJ) against ωB97M-V": {"on_each_member's_sign": {"agree": 2, "disagree": 0, "too_close_to_tell": 1}, "on_each_pair's_order": {"agree": 3, "disagree": 0}, "mean_difference": 0.0833, "mean_absolute_difference_as_percent_of_the_mean_size": 5.7, "mean_absolute_difference_in_changes_between_members_as_percent_of_their_mean_size": 5.6}, "CCSD(T) against ωB97M-V": {"on_each_member's_sign": {"agree": 2, "disagree": 0, "too_close_to_tell": 1}, "on_each_pair's_order": {"agree": 3, "disagree": 0}, "mean_difference": 0.0433, "mean_absolute_difference_as_percent_of_the_mean_size": 3.0, "mean_absolute_difference_in_changes_between_members_as_percent_of_their_mean_size": 2.8}}}, {"quantity": "the threshold at 0 K of dissociative ionisation, in eV", "methods_and_checks": ["A threshold is the least energy that an electron has to bring for the parts at rest, with no barrier or resonance calculated, and a negative one means that the step gives out energy. Single points in PySCF, in a triple-zeta basis with diffuse functions (quadruple zeta for CCSD(T)), on ωB97X-D3(BJ) structures, with a shared spin–orbit shift and, unless the value is vertical, zero-point energy. A member may never have been made. Each ion has the lowest form that any start reached. Other isomers weren't searched for, and may lie lower. The check that follows covers only the members that are marked as within it. On 16 measured thresholds of dissociative ionisation (of halomethanes, three hydrides and three carbonyls), ωB97M-V is off by a mean of 0.25 eV (2.1%), which passes the limit of 3% that was set beforehand, as do its trends."], "members": [{"member": "e⁻ + SbH2(NHtBu) → SbH(NHtBu)⁺ + H + 2 e⁻ (X = H)", "ωB97M-V": 9.38, "PBE0-D3(BJ)": 9.26, "r²SCAN-D4": 9.26, "B2GP-PLYP-D3(BJ)": 9.16, "CCSD(T)": 9.3}, {"member": "e⁻ + SbMe2(NHtBu) → SbMe(NHtBu)⁺ + CH3 + 2 e⁻ (X = Me)", "ωB97M-V": 8.82, "PBE0-D3(BJ)": 8.71, "r²SCAN-D4": 8.54, "B2GP-PLYP-D3(BJ)": 8.63, "CCSD(T)": 8.75}, {"member": "e⁻ + SbCl2(NHtBu) → SbCl(NHtBu)⁺ + Cl + 2 e⁻ (X = Cl)", "ωB97M-V": 10.3, "PBE0-D3(BJ)": 10.24, "r²SCAN-D4": 10.23, "B2GP-PLYP-D3(BJ)": 10.14, "CCSD(T)": 10.21}], "agreement": {"margin": 0.05, "all methods": {"on_each_member's_sign": {"agree": 3, "disagree": 0}, "on_each_pair's_order": {"agree": 3, "disagree": 0}}, "PBE0-D3(BJ) against ωB97M-V": {"on_each_member's_sign": {"agree": 3, "disagree": 0}, "on_each_pair's_order": {"agree": 3, "disagree": 0}, "mean_difference": -0.0967, "mean_absolute_difference_as_percent_of_the_mean_size": 1.0, "mean_absolute_difference_in_changes_between_members_as_percent_of_their_mean_size": 4.1}, "r²SCAN-D4 against ωB97M-V": {"on_each_member's_sign": {"agree": 3, "disagree": 0}, "on_each_pair's_order": {"agree": 3, "disagree": 0}, "mean_difference": -0.157, "mean_absolute_difference_as_percent_of_the_mean_size": 1.6, "mean_absolute_difference_in_changes_between_members_as_percent_of_their_mean_size": 14.2}, "B2GP-PLYP-D3(BJ) against ωB97M-V": {"on_each_member's_sign": {"agree": 3, "disagree": 0}, "on_each_pair's_order": {"agree": 3, "disagree": 0}, "mean_difference": -0.19, "mean_absolute_difference_as_percent_of_the_mean_size": 2.0, "mean_absolute_difference_in_changes_between_members_as_percent_of_their_mean_size": 4.1}, "CCSD(T) against ωB97M-V": {"on_each_member's_sign": {"agree": 3, "disagree": 0}, "on_each_pair's_order": {"agree": 3, "disagree": 0}, "mean_difference": -0.08, "mean_absolute_difference_as_percent_of_the_mean_size": 0.8, "mean_absolute_difference_in_changes_between_members_as_percent_of_their_mean_size": 1.4}}}, {"quantity": "the threshold at 0 K of dissociative attachment, with the electron on what remains, in eV", "methods_and_checks": ["A threshold is the least energy that an electron has to bring for the parts at rest, with no barrier or resonance calculated, and a negative one means that the step gives out energy. Single points in PySCF, in a triple-zeta basis with diffuse functions (quadruple zeta for CCSD(T)), on ωB97X-D3(BJ) structures, with a shared spin–orbit shift and, unless the value is vertical, zero-point energy. A member may never have been made. Each ion has the lowest form that any start reached. Other isomers weren't searched for, and may lie lower. Thresholds of attachment aren't checked against measurements."], "members": [{"member": "e⁻ + SbH2(NHtBu) → SbH(NHtBu)⁻ + H (X = H)", "ωB97M-V": 1.52, "PBE0-D3(BJ)": 1.49, "r²SCAN-D4": 1.52, "B2GP-PLYP-D3(BJ)": 1.52, "CCSD(T)": 1.5}, {"member": "e⁻ + SbMe2(NHtBu) → SbMe(NHtBu)⁻ + CH3 (X = Me)", "ωB97M-V": 1.53, "PBE0-D3(BJ)": 1.52, "r²SCAN-D4": 1.36, "B2GP-PLYP-D3(BJ)": 1.5, "CCSD(T)": 1.45}, {"member": "e⁻ + SbCl2(NHtBu) → SbCl(NHtBu)⁻ + Cl (X = Cl)", "ωB97M-V": 1.94, "PBE0-D3(BJ)": 2.04, "r²SCAN-D4": 2.09, "B2GP-PLYP-D3(BJ)": 1.98, "CCSD(T)": 1.91}], "agreement": {"margin": 0.05, "all methods": {"on_each_member's_sign": {"agree": 3, "disagree": 0}, "on_each_pair's_order": {"agree": 2, "disagree": 0, "too_close_to_tell": 1}}, "PBE0-D3(BJ) against ωB97M-V": {"on_each_member's_sign": {"agree": 3, "disagree": 0}, "on_each_pair's_order": {"agree": 2, "disagree": 0, "too_close_to_tell": 1}, "mean_difference": 0.02, "mean_absolute_difference_as_percent_of_the_mean_size": 2.8, "mean_absolute_difference_in_changes_between_members_as_percent_of_their_mean_size": 31.0}, "r²SCAN-D4 against ωB97M-V": {"on_each_member's_sign": {"agree": 3, "disagree": 0}, "on_each_pair's_order": {"agree": 2, "disagree": 0, "too_close_to_tell": 1}, "mean_difference": -0.00667, "mean_absolute_difference_as_percent_of_the_mean_size": 6.4, "mean_absolute_difference_in_changes_between_members_as_percent_of_their_mean_size": 76.2}, "B2GP-PLYP-D3(BJ) against ωB97M-V": {"on_each_member's_sign": {"agree": 3, "disagree": 0}, "on_each_pair's_order": {"agree": 2, "disagree": 0, "too_close_to_tell": 1}, "mean_difference": 0.00333, "mean_absolute_difference_as_percent_of_the_mean_size": 1.4, "mean_absolute_difference_in_changes_between_members_as_percent_of_their_mean_size": 16.7}, "CCSD(T) against ωB97M-V": {"on_each_member's_sign": {"agree": 3, "disagree": 0}, "on_each_pair's_order": {"agree": 2, "disagree": 0, "too_close_to_tell": 1}, "mean_difference": -0.0433, "mean_absolute_difference_as_percent_of_the_mean_size": 2.6, "mean_absolute_difference_in_changes_between_members_as_percent_of_their_mean_size": 14.3}}}]}